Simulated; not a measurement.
{"formula": "DyOs2Si2", "space_group": "I4/mmm", "property": "Bader charges", "method": {"name": "r²SCAN, with Bader's analysis of the density", "program": "our DFT code", "known_error": "In our tests on ten compounds of lanthanides with 4f in the core, our DFT code's charge on the lanthanide was 0.03 to 0.08 e higher than VASP's, and no other element's differed by more."}, "notes": ["A Bader charge is not an oxidation state: in a salt it's usually smaller, and in an alloy it also counts how the atoms share the space.", "Our own script averages the atoms' charges, and gives any maximum of the density on a bond between two like atoms of a non-metal or metalloid to those atoms.", "Electrons between the atoms, as in an electride, count as an atom's unless the density has a maximum there.", "The values leave out spin–orbit coupling.", "The remaining notes are on the crystal's structure and ground state.", "Dy is calculated as trivalent, with its 4f electrons held in the core, so their moment and levels are left out. Its PAW file is pslibrary's, regenerated with an added f projector that was set by agreement with VASP.", "The ground state's values with spin–orbit coupling are our DFT code's without it, plus the changes that VASP finds in r²SCAN, since our DFT code can't add it with our PAW files that hold 4f electrons in the core."], "structure": {"cell": {"a": 4.157, "c": 9.605}, "sites": [["Dy", "2a", 0, 0, 0], ["Os", "4d", 0, 0.5, 0.25], ["Si", "4e", 0, 0, 0.3711]], "relaxed_in": "r²SCAN", "starting_structure": "a calculated one from the Materials Project"}, "values": {"mean_charges_e": {"Dy": 1.71, "Os": -1.54, "Si": 0.69}, "mean_basin_volumes_Å3": {"Dy": 15.5, "Os": 21.6, "Si": 12.1}}, "ground_state": {"method": "r²SCAN", "program": "our DFT code", "energy_above_hull_meV_per_atom": 0, "magnetic_order_without_4f_moments": "none"}, "run_times": {"this_property": ["Our DFT code, r²SCAN single point with Bader charges (5 atoms, 1,125 k-points): 29 s on 4 vCPUs (AMD EPYC)."]}}